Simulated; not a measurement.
{"formula": "Rb3AgHg2F9", "space_group": "P-3m1", "property": "band gap", "method": {"name": "HSE06, without phonons or spin–orbit coupling", "program": "dft", "known_error": "In our tests HSE06 left no gap in two magnets that are measured to have one of about 1 eV or more."}, "notes": ["The calculation keeps the crystal's symmetry, so it could miss a gap that needs orbitals or charges to order, or atoms to pair.", "The remaining notes are on the crystal's structure and ground state.", "Without a U, r²SCAN can turn an insulating oxide or halide with moments into a metal.", "r²SCAN can give a metal moments that are too large, or that the real one lacks, and can choose the wrong order."], "caution": "The crystal's structure or ground state is in some doubt; see the notes after the results.", "values": {"band_gap_eV": 0.0, "sizes_of_the_largest_moments_within_atomic_spheres_μB": {"Ag": 0.52}}, "structure": {"cell": {"a": 6.33, "c": 7.769}, "sites": [["Rb", "1a", 0, 0, 0], ["Rb", "2d", "1/3", "2/3", 0.3374], ["Ag", "1b", 0, 0, 0.5], ["Hg", "2d", "1/3", "2/3", 0.828], ["F", "3e", 0.5, 0, 0], ["F", "6i", 0.1647, 0.8353, 0.6625]], "relaxed_in": "r²SCAN", "starting_structure": "a calculated one from the Alexandria database"}, "ground_state": {"method": "r²SCAN", "program": "dft", "energy_above_hull_meV_per_atom": 21, "band_gap_eV": 0.0, "band_gap_with_spin_orbit_eV": 0.0, "magnetic_order": "antiferromagnetic", "kind_of_order_is_decided_in_this_method": false}, "notes_on_the_results": {"notes": ["The remaining notes are on the crystal's structure and ground state.", "The magnetic order is undecided, since the lowest states are too close to rank with confidence.", "The Ag ions lie on a symmetry axis and, by a rough count from the net moment, may have their d level partly filled, and no run started from a Jahn–Teller distortion that alternates from ion to ion. So r²SCAN could have missed a gap that needs such a distortion, or an order of the orbitals or charges.", "The ground state's Fermi level lies about 0.2 eV below a gap of about 1.1 eV, with 2 holes between them for every 30 atoms."]}, "run_times": {"this_property": ["HSE06 single point with band energies, 2 runs (30 atoms, 36 k-points, bands at 3 k-points, spin-polarised): 8.1 to 9.7 min each on 32 vCPUs (Intel Xeon).", "PBEsol+U single point, 6 runs (30 atoms, 9 k-points, spin-polarised): 14 to 35 s each on 4 vCPUs (Intel Xeon), summing to 2.3 min.", "PBEsol+U search for the lowest filling of the orbitals (30 atoms, 9 k-points, spin-polarised, light settings): 24 s on 4 vCPUs (Intel Xeon).", "Together these used 9.7 vCPU-hours."]}}